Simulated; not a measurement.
{"formula": "NiPd3Si4", "space_group": "P2_1/m", "property": "dilute substitutional solute", "of": {"solute": "Au"}, "method": {"name": "r²SCAN supercell, relaxed in a fixed cell and corrected for its strain", "program": "dft", "known_error": "In pure non-magnetic metals, plain r²SCAN missed 22 measured heats of solution by 0.13 eV on average and up to 0.5, 32 changes of volume by 0.6 Å³ and up to 3.8, with transition metals' the worst, and 18 bindings with a vacancy by 0.07 eV and up to 0.2, and all three heats at saturation were 0.3 to 0.7 eV too high; no compound was checked."}, "notes": ["One atom of Au took the place of one of Ni or Pd or Si in a supercell of 96 atoms that repeats every 10.9 Å, and the atoms were relaxed in the fixed cell. Each of eight unlike sites was calculated.", "No site between the atoms was calculated. Each relaxation kept its starting symmetry, so a lower form with less would have been missed. Zero-point motion and the entropy of vibrations are left out.", "An element's sites are numbered in the order in which the structure lists them."], "caution": "Some of these results are doubtful; see the notes after them.", "values": {"replaces": "Ni", "heat_of_solution_from_its_element_eV": 0.32, "chemical_potential_of_the_replaced_atom_for_that_heat_from_its_element_eV": -1.05, "heat_of_solution_at_saturation_eV": 0.5, "change_of_volume_Å3_per_solute_atom": 8.7}, "structure": {"cell": {"a": 5.471, "b": 3.431, "c": 12.009, "beta": 90.19}, "sites": [["Ni", "2e", 0.0029, 0.25, 0.1501], ["Pd", "2e", 0.0065, 0.25, 0.6601], ["Pd", "2e", 0.501, 0.25, 0.0936], ["Pd", "2e", 0.5048, 0.25, 0.5995], ["Si", "2e", 0.1565, 0.25, 0.9619], ["Si", "2e", 0.1767, 0.25, 0.463], ["Si", "2e", 0.6821, 0.25, 0.2787], ["Si", "2e", 0.6971, 0.25, 0.7975]], "relaxed_in": "r²SCAN", "starting_structure": "an ordered model of a disordered alloy, made by putting other elements into a structure from the Materials Project or the Crystallography Open Database and relaxing it with the learned potential PET-OMat"}, "ground_state": {"method": "r²SCAN", "program": "dft", "energy_above_hull_meV_per_atom": 37, "magnetic_order": "none"}, "notes_on_the_results": {"notes": ["Its heat of solution on Ni is 0.32 eV, counted from fcc Au (space group Fm-3m). That is for the growth of the host that favours the solute most, with a chemical potential, counted from the element at 0 K, of −1.05 eV for Ni, in equilibrium with elemental Si and solid Pd₂Si from the Materials Project. It would be 0.44 eV on Pd3, 0.46 eV on Pd2, 0.51 eV on Si2, 0.55 eV on Pd1, 0.77 eV on Si1, 0.80 eV on Si4 and 0.82 eV on Si3, in the growth that favours each. At saturation the heat on Ni is 0.50 eV, with chemical potentials, counted from the elements at 0 K, of −0.19 eV for Au and −1.05 eV for Ni, in equilibrium with elemental Si, solid Pd₂Si from the Materials Project and solid Ni₃AuSi₆ from the Materials Project. The higher that is, the less dissolves. The host lies 37 meV per atom above its competing phases, which set the chemical potentials. Its own atoms' are on average that much higher, and one element's may be several times that, which would shift the heats.", "Relaxing moves the nearest atoms: 6 Si by 0.16 Å outwards on average. By the cell's stress and the host's bulk modulus, each atom of Au would swell the crystal by 8.7 Å³, or 62% of a mean atom's volume. For the fixed cell's strain, 0.02 eV has been taken off its energy there. For so large a misfit, larger cells changed the heats by up to 0.2 eV in our tests. No moment was put on the solute."]}, "run_times": {"this_property": ["Choice of a supercell: 2 s on 16 vCPUs (AMD EPYC).", "r²SCAN single point, 19 runs: from 22 s (16 atoms, 648 k-points) to 7.6 min (96 atoms, 108 k-points) on 16 vCPUs, summing to 70 min.", "r²SCAN relaxation in a fixed cell, 16 runs (96 atoms, 12 k-points): from 76 s (4 steps) to 2.2 min (6 steps) on 16 vCPUs (AMD EPYC), summing to 26 min.", "Together these used 25 vCPU-hours.", "Its runs, timed or not, include those on the perfect crystal, but not any shared ones behind its elements' energies and its competing phases."]}}